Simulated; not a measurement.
{"formula": "Cu2MgMnS4", "space_group": "I-42m", "property": "relaxed structure and formation energy", "method": {"name": "r²SCAN", "program": "dft", "known_error": "On magnetic metals in our tests, it missed measured formation enthalpies by 0.08 eV per atom and volumes by 2% on average. Its competing phases and elements may have used any of our builds. Put on one zero, their energies agreed within 0.13 meV per atom in nine of ten, but about one magnetic run in fifty ended in another state."}, "notes": ["A learned potential took the relaxation's first steps, and DFT finished it. No distortion of lower symmetry was looked for, except any that an order of spins or orbitals brings, so the crystal may be unstable against one.", "The hull is built from a list of measured and predicted phases of these elements, in the same method. Most of those were relaxed by a learned potential and then loosely by DFT, which in a few left the potential's cell as it was.", "In our tests the cohesive energies of 22 transition metals missed by 0.4 eV per atom on average, and a compound carries its elements' errors in proportion.", "The states at the Fermi level are averaged over about 0.1 eV.", "Our list of phases has no other structure of this formula, so none was compared.", "Without a U, r²SCAN can turn an insulating sulfide or selenide with moments into a metal, as r²SCAN did GaV₄S₈ in our tests, though most such metals had no gap in HSE06 either.", "r²SCAN can give a metal moments that are too large, or that the real one lacks, and can choose the wrong order."], "caution": "Some of these results are doubtful; see the notes after them.", "values": {"formation_energy_eV_per_atom": -0.79, "energy_above_hull_meV_per_atom": 58, "cohesive_energy_eV_per_atom": 3.86, "band_gap_eV": 0.0, "states_at_fermi_level_per_eV_per_atom": 0.33, "unenhanced_sommerfeld_coefficient_mJ_per_K2_per_mol_of_atoms": 0.78, "density_g_per_cm3": 3.6, "volume_Å3_per_atom": 19.29, "magnetic_order": "ferrimagnetic", "kind_of_order_is_decided_in_this_method": true, "net_moment_μB_per_formula_unit": 3.0, "dimensions_of_bonding": 3, "is_polar": false, "nearest_neighbours_Å": {"Cu–S": 2.28, "Mn–S": 2.3, "Mg–S": 2.45}, "neighbours": {"Cu": "4 S at 2.28 Å [CuS₄ tetrahedron, angles 107 to 114°]", "Mg": "4 S at 2.45 Å [MgS₄ tetrahedron]", "Mn": "4 S at 2.30 Å [MnS₄ tetrahedron, angles 104 to 112°]", "S": "2 Cu at 2.28 Å, 1 Mn at 2.30 Å and 1 Mg at 2.45 Å"}, "shortest_distances_of_other_pairs_Å": {"Cu–Mg": 3.78, "Cu–Mn": 3.78, "Cu–Cu": 3.82, "Mg–Mn": 3.82}, "lowest_mixture_of_other_formulas": [{"formula": "CuMn2S4", "space_group": "Fd-3m", "share_of_atoms": 0.438, "formation_energy_eV_per_atom": -0.788, "structure_is_by_analogy": true}, {"formula": "Cu3S2", "space_group": "P-42_1m", "share_of_atoms": 0.312, "formation_energy_eV_per_atom": -0.267, "structure_is_by_analogy": true}, {"formula": "MgS", "space_group": "Fm-3m", "share_of_atoms": 0.25, "formation_energy_eV_per_atom": -1.677, "structure_is_from": "the Materials Project"}], "energy_above_that_mixture_meV_per_atom": 58}, "structure": {"cell": {"a": 5.401, "c": 10.584}, "sites": [["Cu", "4d", 0, 0.5, 0.25], ["Mg", "2a", 0, 0, 0], ["Mn", "2b", 0, 0, 0.5], ["S", "8i", 0.2377, 0.2377, 0.3672]], "relaxed_in": "r²SCAN", "before_relaxation": {"source": "a calculated one from the Alexandria database", "space_group": "I-42m", "cell": {"a": 5.396, "c": 10.619}, "sites": [["Cu", "4d", 0, 0.5, 0.25], ["Mg", "2a", 0, 0, 0], ["Mn", "2b", 0, 0, 0.5], ["S", "8i", 0.2324, 0.2324, 0.369]]}}, "notes_on_the_results": {"notes": ["Through its 4 S, Cu shares corners with 4 Cu (Cu–S–Cu 114°), 4 Mg and 4 Mn. Through its 4 S, Mg shares corners with 8 Cu and 4 Mn. Through its 4 S, Mn shares corners with 8 Cu and 4 Mg.", "The formation energy is relative to fcc Cu, hcp Mg, antiferromagnetic δ-Mn (lower in r²SCAN than its usual form) and orthorhombic S₈.", "The Mn ions lie on a symmetry axis and, by a rough count from the net moment, may have their d level partly filled. Uniform strains that split it led to no clearly lower state, but no run started from a Jahn–Teller distortion that alternates from ion to ion. So r²SCAN could have missed a gap that needs such a distortion, or an order of the orbitals or charges."]}, "run_times": {"relaxation_and_ground_state": ["The learned potential PET-OMat, first guess at the structure, which DFT may not use (8 atoms): 10 s on 4 vCPUs (AMD EPYC).", "r²SCAN single point, 8 runs (spin-polarised): from 10 s (8 atoms, 75 k-points) to 33 s (16 atoms, 144 k-points, light settings) on 4 vCPUs (AMD EPYC), summing to 2.5 min.", "r²SCAN single point, 4 runs (spin-polarised): from 16 s (16 atoms, 144 k-points, light settings) to 57 s (32 atoms, 128 k-points, light settings) on 16 vCPUs (AMD EPYC), summing to 2.0 min.", "r²SCAN relaxation, 4 runs (spin-polarised): from 12 s (8 atoms, 245 k-points, 5 steps) to 33 s (16 atoms, 128 k-points, 6 steps) on 16 vCPUs (AMD EPYC), summing to 97 s.", "r²SCAN single point with band energies (8 atoms, 600 k-points, bands at 153 k-points, spin-polarised): 20 s on 16 vCPUs (AMD EPYC).", "r²SCAN single point with band energies (8 atoms, 600 k-points, bands at 3 k-points, spin-polarised): 31 s on 4 vCPUs (AMD EPYC).", "Together these used 76 vCPU-minutes."]}}